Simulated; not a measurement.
{"formula": "Ag2CdGeS4", "space_group": "Pmn2_1", "property": "point defect", "of": {"defect": "Cr on Ge's site"}, "method": {"name": "DD-RSH-CAM supercell at one k-point, with the atoms held where r²SCAN left them after a search in PBEsol, and corrected for its size", "program": "Our DFT code for the hybrid's energies, with VASP 6.6.1 for the search and the defect's orbitals, our DFT code for the band gap and the permittivities, and pydefect 0.10.1 for the correction", "known_error": "Only four levels of V to Ni in semiconductors were checked, which were 0.5 eV from measured ones on average and up to 1.2. Those checks against measurement, and any on this hybrid's levels in the notes, took its energies from VASP, and weren't repeated with our DFT code's, which are used here."}, "notes": ["Charges from +2 to −2 were calculated, in a supercell of 48 atoms whose images lie 9.7 Å apart. There, at one mean-value k-point, away from Γ, VASP relaxed 26 defect structures with PBEsol, and then, with r²SCAN, the best at each charge that the defect held. A relaxation stops, often at its first step in the second functional, once it is predicted to gain under 4 meV more in the first or 8 meV in the second, and that gain is counted. One that runs out of steps may have up to 50 meV left. The size correction (after Kumagai and Oba) uses a static permittivity of 8.6 to 9.6 by axis.", "Where Cr has a partly filled d or f shell, its levels are less sure, since its structures and spins are r²SCAN's, and a hybrid too can misplace such a shell.", "Only the nearest neighbours are listed, so longer bonds may be left out.", "The remaining notes are on the crystal's structure and ground state.", "r²SCAN puts Cu's and Ag's filled d levels too high, so such a compound's gap is typically 0.6 to 1.1 eV too narrow, and can close."], "caution": "Some of these results are doubtful; see the notes after them.", "structure": {"cell": {"a": 7.79, "b": 7.096, "c": 6.656}, "sites": [["Ag", "4b", 0.242, 0.1725, 0], ["Cd", "2a", 0, 0.3583, 0.4812], ["Ge", "2a", 0, 0.6734, 0.9847], ["S", "2a", 0, 0.3809, 0.8657], ["S", "2a", 0, 0.68, 0.319], ["S", "4b", 0.2317, 0.8308, 0.8778]], "relaxed_in": "r²SCAN", "starting_structure": "a calculated one from the Materials Project"}, "values": {"host_band_gap_eV": 2.28, "stable_charges": [0, -1], "transition_levels": [{"charges": "0/-1", "above_valence_band_eV": 0.9, "below_conduction_band_eV": 1.37}]}, "ground_state": {"method": "r²SCAN", "program": "our DFT code", "energy_above_hull_meV_per_atom": 0, "magnetic_order": "none"}, "notes_on_the_results": {"notes": ["VASP then ran DD-RSH-CAM on five of the defect's structures and on the perfect cell, with the atoms held. Those are the states that were stable in r²SCAN or might become so, and the hybrid hasn't tested any other charge. The valence-band top is the perfect cell's highest level, moved by r²SCAN's step from its k-point to the true top, and the gap of 2.3 eV is DD-RSH-CAM's by our DFT code. DD-RSH-CAM's share of exact exchange falls from 100% at short range to 16% at long range, which is the inverse of the crystal's electronic permittivity, and is half way between at 0.4 Å. Our DFT code then ran each of VASP's DD-RSH-CAM supercells again, with its own PAW files, starting from VASP's spins, and sought no other spin. The hybrid's energies and forces, the potentials for its size corrections and the perfect cell's levels are all our DFT code's. VASP's runs give only the shapes and heights of the defect's orbitals, which decide whether a state counts, and the atoms' shares of the spin.", "As the Fermi level rises through the gap, the defect's charge goes from 0 to −1. (0/−1) lies 0.90 eV above the valence-band top and 1.37 eV below the conduction-band bottom. No positive state was found to be stable in the gap (though the crossing (+1/0) lies only 0.01 eV inside the valence band).", "Counting from the valence-band top, the study from r²SCAN's energies, in HSE06's gap of 1.8 eV, has (+1/0) at 0.37 eV; (0/−1) at 1.47 eV. That puts (+1/0) 1.38 eV and (0/−1) 0.28 eV below HSE06's conduction-band bottom.", "At a charge of 0, with two unpaired electrons and 80% of the atoms' spin on one Cr, it has 4 S at 2.21 Å, where Ge had 4 S at 2.23 Å. At a charge of −1, with three unpaired electrons and 92% of the atoms' spin on one Cr, it has 4 S at 2.27 to 2.30 Å, where Ge had 4 S at 2.23 Å.", "At a charge of −2, DD-RSH-CAM leaves a force of 1.1 eV/Å, net of any in the perfect cell, on an atom of a localised state that misses being stable by 0.07 eV, so that state might gain up to some tenths of an eV by relaxing.", "Another form of this crystal is 3 meV per atom lower, so this one may be unstable to a distortion that this supercell can't hold."]}, "run_times": {"this_property": ["Our DFT code, r²SCAN DFPT permittivity and Born charges with their ground state (16 atoms, 72 k-points, 294-point k-mesh for the density and further k-points of its own for the field's response): 2.9 min on 16 vCPUs (AMD EPYC).", "Our DFT code, RPA@r²SCAN dielectric matrix at one q-point with its ground state (16 atoms, 2 k-points, 1,535 empty bands, 150 eV screening cutoff): 45 s on 16 vCPUs (Intel Xeon).", "Our DFT code, DD-RSH-CAM single point (16 atoms, 54 k-points): 2.9 min on 16 vCPUs (AMD EPYC).", "Our DFT code, r²SCAN single point (16 atoms, 36 k-points): 12 s on 4 vCPUs (AMD EPYC).", "Our DFT code, HSE06 single point (16 atoms, 54 k-points): 1.9 min on 16 vCPUs (AMD EPYC).", "Our DFT code, r²SCAN single point with band energies (16 atoms, 54 k-points, bands at 4 k-points): 22 s on 4 vCPUs (AMD EPYC).", "Our DFT code, r²SCAN DFPT Γ-point phonons, permittivity and Born charges with their ground state (16 atoms, 72 k-points, 294-point k-mesh for the density and further k-points of its own for the field's response): 6.5 min on 16 vCPUs (Intel Xeon).", "pydefect, finite-size charge corrections, 31 runs: 2 to 3 s each on 4 vCPUs, summing to 70 s.", "Our DFT code, DD-RSH-CAM single point of a supercell, 6 runs (48 atoms, 1 k-point): from 3.8 min to 11 min (spin-polarised) on 4 vCPUs (Intel Xeon), summing to 45 min.", "Its runs, timed or not, include those on the perfect crystal, and the semilocal search for the defect's structures."]}}